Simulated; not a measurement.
{"formula": "CaFeSi2O6", "space_group": "C2/c", "property": "magnetocrystalline anisotropy and orbital moments", "method": {"name": "r²SCAN with spin–orbit coupling, by second variation with a local stand-in for r²SCAN's exchange–correlation kernel in the spins' response", "program": "dft", "known_error": "On insulators with first-row d³ or high-spin d⁵ ions in our tests, it missed the measured anisotropy by up to 0.35 meV per magnetic atom."}, "notes": ["Orbital moments are means over a site's atoms, within atomic spheres, in second variation, and positive where parallel to the atom's spin.", "The finest k-mesh has 360 points, with 242 empty bands and a smearing of 0.05 eV.", "The anisotropy is for 0 K, and includes the dipolar energy. We haven't tested the orbital moments against measurements.", "An element's sites are numbered as they come in the structure.", "The remaining notes are on the crystal's structure and ground state.", "In our tests on oxides, the gap in r²SCAN with a U missed measured ones by 0.5 eV on average, and was about as often too wide as too narrow.", "r²SCAN+U can choose the wrong magnetic order, or give one to a crystal that really has none."], "caution": "Some of these results are doubtful; see the notes after them.", "values": {"anisotropy_constant_MJ_per_m3": 0.17, "anisotropy_energy_meV_per_magnetic_atom": 0.12, "easy_axis": "[1 0 −0.11]", "hard_axis": "[0.17 0 1]", "direction_is_clear_of_the_known_error": false, "orbital_moments_μB": {"spins along [1 0 −0.11]": {"Fe": 0.06}, "spins along b": {"Fe": 0.055}}}, "structure": {"cell": {"a": 9.85, "b": 9.031, "c": 5.256, "beta": 104.67}, "sites": [["Ca", "4e", 0, 0.1999, 0.25], ["Fe", "4e", 0, 0.5911, 0.25], ["Si", "8f", 0.2118, 0.0927, 0.7658], ["O", "8f", 0.1199, 0.4085, 0.1545], ["O", "8f", 0.1359, 0.2461, 0.6751], ["O", "8f", 0.15, 0.0199, 0.0061]], "relaxed_in": "r²SCAN+U (U = 2.5 eV on Fe)", "starting_structure": "a measured one from the Crystallography Open Database"}, "ground_state": {"method": "r²SCAN+U", "program": "dft", "energy_above_hull_meV_per_atom": 0, "magnetic_order": "antiferromagnetic"}, "notes_on_the_results": {"notes": ["In the calculated order, spins are parallel out to 5.26 Å, and opposed in all of the Fe–Fe pairs at 5.73 Å and in all at 6.68 Å. The real crystal's pattern can be another.", "Spin–orbit coupling is added to the collinear state by second variation. In r²SCAN the spin moments within atomic spheres are Fe ±3.48, O1 ±0.06, O2 ±0.04 μB. This calculation leaves out the U, so its moments and gap differ from the ground state's. Without spin–orbit coupling, and on a rough k-mesh, the gap is about 0.2 eV.", "The easiest direction comes out as [1 0 −0.11]. Spins along b cost 0.118 meV per magnetic atom more, and along [0.17 0 1], the hardest, 0.180. The barrier between the first two is K = 0.167 MJ/m³, to within about 0.041 from the k-points and their smearing. In our tests on insulators semilocal functionals have missed by as much as this K, so which direction is easiest is in some doubt.", "In meV per magnetic atom, the energy along b less that along [1 0 −0.11] is made of +0.144 from spin–orbit coupling in second variation and −0.026 from the dipolar fields of every atom's moment, an anion's too (without a sample's shape). Half the change in each element's spin–orbit energy is Ca +0.000, Fe +0.139, Si +0.000, O +0.002. That splits what two elements cause together equally between them, and would add up to the first part if second order were exact."]}, "run_times": {"this_property": ["r²SCAN single point with force-theorem magnetic anisotropy, 3 runs (40 atoms, spin-polarised): from 78 s (36 k-points) to 6.4 min (45 k-points, 360-point k-mesh for the non-self-consistent bands) on 16 vCPUs (AMD EPYC), summing to 9.8 min.", "pymatgen, Ewald sums of magnetic dipoles: 1 s on 4 vCPUs (AMD EPYC).", "Together these used 2.6 vCPU-hours."]}}